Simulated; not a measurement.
{"material": "monolayer MoSSe (Se side down) on Ru(10-11)", "family": "contacts to monolayer semiconductors", "design": {"channel": "Se-down-MoSSe", "contact": "Ru", "face": "(10-11)"}, "system": "monolayer MoSSe (Se side down) on Ru(10-11)", "channel": "MoSSe (Se side down)", "contact": "Ru", "contact_structure": "hcp", "contact_face": "(10-11)", "method": "One unstrained sheet on a slab of the contact, relaxed in r²SCAN+rVV10 by our DFT code, with 0.1 eV of Gaussian smearing, from a structure that the learned potential PET-MAD had chosen and relaxed. The free sheet's HSE06 band edges, with spin–orbit shifts from r²SCAN in VASP, are placed by the electrostatic potential at the sheet's innermost atoms. The values are the cells' weighted mean.", "check_against_measurements": {"summary": "Against published spectra of 18 monolayers on clean conductors (such as those of Bruix et al.), hole barriers were 0.20 eV off (root mean square, and 0.64 at worst), and the change from one channel to another 0.13 eV off, while three monolayer transistors' electron barriers (Xing et al. and Liu et al.) were 0.16 to 0.63 eV under the calculated ones. The change from one contact to another is much less sure: in those spectra it was 0.23 eV off, no better than predicting no change (0.20), and in devices, mostly of thicker flakes that were calculated as one sheet, it was 0.34 eV off against 0.42, a gain that rests on one laboratory's series, with only 5 of 14 large calculated changes measured at half their size or more. One more measured contact gave no result, as its relaxation didn't settle. A later comparison, with one spectrum each of MoSSe, WSSe, PtTe₂, phosphorene, arsenene and PbI₂ (such as that of Sakano et al.), was worse: their hole barriers were 0.38 eV off (0.73 for phosphorene), and a change of channel 0.41 eV, against 0.73 for predicting none. Beyond those, only the dichalcogenides of Mo and W, PtSe₂, InSe and GaSe were compared. The other properties, the metallic compounds and most of the other contacts weren't.", "properties": {"electron barrier": {"bar": "missed, with an error of 0.23 eV in a change of contact in spectra, against 0.20 for predicting no change, though it met the bar in devices and, over all the spectra, for a change of channel", "least_change_taken_as_resolved": "0.45 eV"}, "hole barrier": {"bar": "missed, with an error of 0.23 eV in a change of contact in spectra, against 0.20 for predicting no change, though it met the bar in devices and, over all the spectra, for a change of channel", "least_change_taken_as_resolved": "0.45 eV"}}, "failed": {"a barrier's change between two contacts, against spectra": "an error in a change of 0.23 eV, against a bar of 0.40 and 0.20 for predicting no change, though it beat that against devices"}}, "limits": "This is an ideal, clean and static contact to an undoped sheet, unlike a metal that is evaporated straight onto one. The free sheet's edges are moved rigidly, which leaves out the contact's screening of the gap and the mixing of their states. Barriers read from transistors can be far lower. Only pure Fe, Co and Ni have spin, and no charge density wave is looked for, though a contact's free top layer can relax into one. The sheet can shift one thin slab's work function by up to about 0.3 eV.", "notes": ["its edges are moved with the potential at its middle, so once carriers enter a band that lies on one side, the barriers can be off by about 0.3 eV"], "caution": "Some of these results are doubtful; see the notes after them.", "definitions": "The electron barrier is the sheet's conduction edge less the Fermi level, and the hole barrier the Fermi level less its valence edge. The spacing is between the two facing planes of atoms. The work of separation parts the two without letting either relax.", "free_sheet": {"structure": "Janus 2H", "lattice_A": [3.237, 3.237], "ionisation_energy_eV": 5.588, "electron_affinity_eV": 3.641}, "values": {"electron_barrier_eV": 0.996, "hole_barrier_eV": 0.951, "work_function_of_slab_underside_eV": 5.001, "vacuum_level_change_on_adding_sheet_eV": 0.28, "rigid_work_of_separation_J_per_m2": 1.608, "spacing_between_outer_planes_A": 2.177}, "cells": [{"contact_thickness": "10 planes", "contact_strains": [0.0396, 0.0007], "area_A2": 54.43, "weight": 0.5, "values": {"electron_barrier_eV": 0.997, "hole_barrier_eV": 0.95, "work_function_of_slab_underside_eV": 5.019, "vacuum_level_change_on_adding_sheet_eV": 0.263, "rigid_work_of_separation_J_per_m2": 1.586, "spacing_between_outer_planes_A": 2.178}, "largest_force_eV_per_A": 0.039, "structure_from_learned_potential": {"cell_A": [[0.0, 5.606, 0.0], [-9.71, 0.0, 0.0], [0.0, 0.0, 27.821]], "symbols": ["Mo", "S", "Se", "Mo", "S", "Se", "Mo", "S", "Se", "Mo", "S", "Se", "Mo", "S", "Se", "Mo", "S", "Se", "Ru", "Ru", "Ru", "Ru", "Ru", "Ru", "Ru", "Ru", "Ru", "Ru", "Ru", "Ru", "Ru", "Ru", "Ru", "Ru", "Ru", "Ru", "Ru", "Ru", "Ru", "Ru", "Ru", "Ru", "Ru", "Ru", "Ru", "Ru", "Ru", "Ru", "Ru", "Ru", "Ru", "Ru", "Ru", "Ru", "Ru", "Ru", "Ru", "Ru"], "positions_A": [[-10.59, 3.787, 19.302], [-10.582, 5.688, 20.804], [-10.504, 5.653, 17.629], [-12.177, 6.63, 19.229], [-12.243, 8.46, 20.773], [-12.136, 8.511, 17.471], [-7.313, 3.803, 19.251], [-7.264, 5.653, 20.794], [-7.337, 5.655, 17.537], [-8.903, 6.598, 19.311], [-8.925, 8.487, 20.821], [-8.971, 8.457, 17.642], [-4.096, 3.764, 19.19], [-4.087, 5.643, 20.704], [-4.088, 5.698, 17.442], [-5.708, 6.597, 19.21], [-5.688, 8.456, 20.725], [-5.763, 8.458, 17.334], [0.03, -0.006, 15.294], [0.102, 2.798, 15.3], [-4.772, 1.403, 15.324], [-4.783, 4.223, 15.336], [-7.032, 0.009, 15.052], [-6.999, 2.801, 14.997], [-2.148, 1.429, 14.993], [-2.153, 4.174, 15.016], [-8.585, 4.204, 13.376], [-8.585, 1.402, 13.376], [-3.73, 5.606, 13.376], [-3.73, 2.803, 13.376], [-5.97, 4.204, 13.027], [-5.97, 1.402, 13.027], [-1.115, 0.0, 13.027], [-1.115, 2.803, 13.027], [-7.46, 2.803, 11.319], [-7.46, 5.606, 11.319], [-2.606, 4.204, 11.319], [-2.606, 1.402, 11.319], [-4.846, 2.803, 10.975], [-4.846, 0.0, 10.975], [-9.7, 4.204, 10.975], [-9.7, 1.402, 10.975], [-6.336, 1.402, 9.258], [-6.336, 4.204, 9.258], [-1.481, 2.803, 9.258], [-1.481, 5.606, 9.258], [-3.721, 1.402, 8.94], [-3.721, 4.204, 8.94], [-8.576, 2.803, 8.94], [-8.576, 0.0, 8.94], [-5.211, 5.606, 7.29], [-5.211, 2.803, 7.29], [-0.356, 1.402, 7.29], [-0.356, 4.204, 7.29], [-2.596, 0.0, 7.0], [-2.596, 2.803, 7.0], [-7.451, 1.402, 7.0], [-7.451, 4.204, 7.0]]}, "structure_after_dft": {"cell_A": [[0.0, 5.606, 0.0], [-9.71, 0.0, 0.0], [0.0, 0.0, 27.821]], "symbols": ["Mo", "S", "Se", "Mo", "S", "Se", "Mo", "S", "Se", "Mo", "S", "Se", "Mo", "S", "Se", "Mo", "S", "Se", "Ru", "Ru", "Ru", "Ru", "Ru", "Ru", "Ru", "Ru", "Ru", "Ru", "Ru", "Ru", "Ru", "Ru", "Ru", "Ru", "Ru", "Ru", "Ru", "Ru", "Ru", "Ru", "Ru", "Ru", "Ru", "Ru", "Ru", "Ru", "Ru", "Ru", "Ru", "Ru", "Ru", "Ru", "Ru", "Ru", "Ru", "Ru", "Ru", "Ru"], "positions_A": [[-10.571, 3.792, 19.278], [-10.569, 5.694, 20.767], [-10.498, 5.661, 17.602], [-12.163, 6.643, 19.197], [-12.214, 8.467, 20.743], [-12.09, 8.51, 17.422], [-7.289, 3.828, 19.214], [-7.257, 5.662, 20.765], [-7.328, 5.668, 17.504], [-8.89, 6.598, 19.284], [-8.9, 8.496, 20.774], [-8.955, 8.466, 17.606], [-4.043, 3.776, 19.146], [-4.07, 5.649, 20.665], [-4.074, 5.71, 17.42], [-5.707, 6.591, 19.185], [-5.654, 8.47, 20.671], [-5.727, 8.465, 17.349], [-0.006, -0.013, 15.289], [0.085, 2.797, 15.278], [-4.792, 1.401, 15.323], [-4.804, 4.225, 15.333], [-7.06, 0.002, 15.028], [-7.01, 2.795, 14.968], [-2.182, 1.45, 14.978], [-2.18, 4.158, 14.995], [-8.585, 4.204, 13.378], [-8.585, 1.402, 13.378], [-3.73, 5.606, 13.378], [-3.73, 2.803, 13.378], [-5.97, 4.204, 13.014], [-5.97, 1.402, 13.014], [-1.115, 0.0, 13.014], [-1.115, 2.803, 13.014], [-7.46, 2.803, 11.332], [-7.46, 5.606, 11.332], [-2.606, 4.204, 11.332], [-2.606, 1.402, 11.332], [-4.846, 2.803, 10.98], [-4.846, 0.0, 10.98], [-9.7, 4.204, 10.98], [-9.7, 1.402, 10.98], [-6.336, 1.402, 9.28], [-6.336, 4.204, 9.28], [-1.481, 2.803, 9.28], [-1.481, 5.606, 9.28], [-3.721, 1.402, 8.941], [-3.721, 4.204, 8.941], [-8.576, 2.803, 8.941], [-8.576, 0.0, 8.941], [-5.211, 5.606, 7.331], [-5.211, 2.803, 7.331], [-0.356, 1.402, 7.331], [-0.356, 4.204, 7.331], [-2.596, 0.0, 7.042], [-2.596, 2.803, 7.042], [-7.451, 1.402, 7.042], [-7.451, 4.204, 7.042]]}}, {"contact_thickness": "12 planes", "contact_strains": [0.0396, 0.0007], "area_A2": 54.43, "weight": 0.5, "values": {"electron_barrier_eV": 0.996, "hole_barrier_eV": 0.952, "work_function_of_slab_underside_eV": 4.984, "vacuum_level_change_on_adding_sheet_eV": 0.297, "rigid_work_of_separation_J_per_m2": 1.629, "spacing_between_outer_planes_A": 2.177}, "largest_force_eV_per_A": 0.023, "structure_from_learned_potential": {"cell_A": [[0.0, 5.606, 0.0], [-9.71, 0.0, 0.0], [0.0, 0.0, 29.855]], "symbols": ["Mo", "S", "Se", "Mo", "S", "Se", "Mo", "S", "Se", "Mo", "S", "Se", "Mo", "S", "Se", "Mo", "S", "Se", "Ru", "Ru", "Ru", "Ru", "Ru", "Ru", "Ru", "Ru", "Ru", "Ru", "Ru", "Ru", "Ru", "Ru", "Ru", "Ru", "Ru", "Ru", "Ru", "Ru", "Ru", "Ru", "Ru", "Ru", "Ru", "Ru", "Ru", "Ru", "Ru", "Ru", "Ru", "Ru", "Ru", "Ru", "Ru", "Ru", "Ru", "Ru", "Ru", "Ru", "Ru", "Ru", "Ru", "Ru", "Ru", "Ru", "Ru", "Ru"], "positions_A": [[-12.17, 5.208, 21.284], [-12.12, 7.058, 22.826], [-12.193, 7.06, 19.57], [-13.759, 8.004, 21.345], [-13.782, 9.892, 22.855], [-13.828, 9.862, 19.676], [-8.952, 5.17, 21.222], [-8.942, 7.049, 22.736], [-8.943, 7.103, 19.474], [-10.564, 8.002, 21.242], [-10.544, 9.862, 22.758], [-10.62, 9.863, 19.366], [-5.736, 5.193, 21.336], [-5.729, 7.095, 22.837], [-5.65, 7.059, 19.662], [-7.323, 8.036, 21.262], [-7.39, 9.866, 22.806], [-7.282, 9.918, 19.505], [0.072, 0.018, 17.367], [0.083, 2.805, 17.355], [-4.825, 1.395, 17.326], [-4.753, 4.2, 17.332], [-7.008, -0.03, 17.047], [-7.004, 2.83, 17.024], [-2.177, 1.411, 17.083], [-2.144, 4.202, 17.028], [-8.585, 4.204, 15.409], [-8.585, 1.402, 15.409], [-3.73, 5.606, 15.409], [-3.73, 2.803, 15.409], [-5.97, 4.204, 15.061], [-5.97, 1.402, 15.061], [-1.115, 0.0, 15.061], [-1.115, 2.803, 15.061], [-7.46, 2.803, 13.344], [-7.46, 5.606, 13.344], [-2.606, 4.204, 13.344], [-2.606, 1.402, 13.344], [-4.846, 2.803, 12.996], [-4.846, 0.0, 12.996], [-9.7, 4.204, 12.996], [-9.7, 1.402, 12.996], [-6.336, 1.402, 11.333], [-6.336, 4.204, 11.333], [-1.481, 2.803, 11.333], [-1.481, 5.606, 11.333], [-3.721, 1.402, 10.98], [-3.721, 4.204, 10.98], [-8.576, 2.803, 10.98], [-8.576, 0.0, 10.98], [-5.211, 5.606, 9.254], [-5.211, 2.803, 9.254], [-0.356, 1.402, 9.254], [-0.356, 4.204, 9.254], [-2.596, 0.0, 8.94], [-2.596, 2.803, 8.94], [-7.451, 1.402, 8.94], [-7.451, 4.204, 8.94], [-4.086, 4.204, 7.292], [-4.086, 1.402, 7.292], [-8.941, 5.606, 7.292], [-8.941, 2.803, 7.292], [-1.471, 4.204, 7.0], [-1.471, 1.402, 7.0], [-6.326, 5.606, 7.0], [-6.326, 2.803, 7.0]]}, "structure_after_dft": {"cell_A": [[0.0, 5.606, 0.0], [-9.71, 0.0, 0.0], [0.0, 0.0, 29.855]], "symbols": ["Mo", "S", "Se", "Mo", "S", "Se", "Mo", "S", "Se", "Mo", "S", "Se", "Mo", "S", "Se", "Mo", "S", "Se", "Ru", "Ru", "Ru", "Ru", "Ru", "Ru", "Ru", "Ru", "Ru", "Ru", "Ru", "Ru", "Ru", "Ru", "Ru", "Ru", "Ru", "Ru", "Ru", "Ru", "Ru", "Ru", "Ru", "Ru", "Ru", "Ru", "Ru", "Ru", "Ru", "Ru", "Ru", "Ru", "Ru", "Ru", "Ru", "Ru", "Ru", "Ru", "Ru", "Ru", "Ru", "Ru", "Ru", "Ru", "Ru", "Ru", "Ru", "Ru"], "positions_A": [[-12.146, 5.241, 21.239], [-12.115, 7.076, 22.789], [-12.184, 7.08, 19.529], [-13.748, 8.012, 21.309], [-13.758, 9.909, 22.798], [-13.813, 9.878, 19.63], [-8.897, 5.19, 21.168], [-8.924, 7.065, 22.687], [-8.932, 7.127, 19.451], [-10.567, 8.006, 21.212], [-10.51, 9.885, 22.696], [-10.584, 9.876, 19.378], [-5.718, 5.205, 21.302], [-5.718, 7.109, 22.79], [-5.644, 7.076, 19.627], [-7.308, 8.064, 21.219], [-7.36, 9.883, 22.767], [-7.235, 9.931, 19.439], [0.049, 0.019, 17.36], [0.065, 2.802, 17.35], [-4.854, 1.391, 17.314], [-4.768, 4.199, 17.305], [-7.038, -0.044, 17.025], [-7.039, 2.848, 17.005], [-2.206, 1.403, 17.054], [-2.16, 4.195, 17.002], [-8.585, 4.204, 15.398], [-8.585, 1.402, 15.398], [-3.73, 5.606, 15.398], [-3.73, 2.803, 15.398], [-5.97, 4.204, 15.048], [-5.97, 1.402, 15.048], [-1.115, 0.0, 15.048], [-1.115, 2.803, 15.048], [-7.46, 2.803, 13.353], [-7.46, 5.606, 13.353], [-2.606, 4.204, 13.353], [-2.606, 1.402, 13.353], [-4.846, 2.803, 13.004], [-4.846, 0.0, 13.004], [-9.7, 4.204, 13.004], [-9.7, 1.402, 13.004], [-6.336, 1.402, 11.346], [-6.336, 4.204, 11.346], [-1.481, 2.803, 11.346], [-1.481, 5.606, 11.346], [-3.721, 1.402, 10.992], [-3.721, 4.204, 10.992], [-8.576, 2.803, 10.992], [-8.576, 0.0, 10.992], [-5.211, 5.606, 9.284], [-5.211, 2.803, 9.284], [-0.356, 1.402, 9.284], [-0.356, 4.204, 9.284], [-2.596, 0.0, 8.953], [-2.596, 2.803, 8.953], [-7.451, 1.402, 8.953], [-7.451, 4.204, 8.953], [-4.086, 4.204, 7.339], [-4.086, 1.402, 7.339], [-8.941, 5.606, 7.339], [-8.941, 2.803, 7.339], [-1.471, 4.204, 7.048], [-1.471, 1.402, 7.048], [-6.326, 5.606, 7.048], [-6.326, 2.803, 7.048]]}}], "notes_on_the_results": {"notes": ["the sheet is polar, so its ionisation energy and affinity are those of the side that faces the contact; on the free sheet's far side the vacuum level differs from that side's by +0.74 eV, in r²SCAN", "the sheet is chemically bound, by over 1 J/m², so mixed states may lie in its gap, and the barriers only say where the free sheet's edges would lie"]}, "run_times": ["starting structure from the learned potential PET-MAD, 2 runs (58 to 66 atoms): 101 to 107 s each on 16 vCPUs (AMD EPYC).", "r²SCAN+rVV10 relaxation in our DFT code, 2 runs (58 to 66 atoms): 271 to 367 s each on 16 vCPUs (AMD EPYC).", "r²SCAN+rVV10 single point in our DFT code, 2 runs (58 to 66 atoms): 148 to 173 s each on 16 vCPUs (AMD EPYC).", "r²SCAN+rVV10 single points on the whole and its two parts in our DFT code, 2 runs (58 to 66 atoms): 80 to 125 s each on 16 vCPUs (AMD EPYC)."]}